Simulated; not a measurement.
{"formula": "Co2NbSn", "space_group": "Fm-3m", "property": "surface energy and work function", "of": {"face": "(1 0 0)", "terminations": ["NbSn, with 2 Co at 1.54 Å beneath it as cut", "2 Co, with NbSn at 1.54 Å beneath it as cut"]}, "method": {"name": "r²SCAN on a slab", "program": "dft", "known_error": "In our r²SCAN tests on four faces of Fe and Ni, work functions were 0.25 to 1.0 eV too low, and Fe's mean surface energy matched measurement; other magnets' are untested."}, "notes": ["The slab was started in the crystal's magnetic order, and no other was tried at the face.", "The surface stress is rough: in our test on one face of a metal, it went from 0.8 to 1.9 N/m with the mesh and the thickness.", "The moments are sizes, for each element's outermost atoms, however deep those lie. Each is within a sphere whose radius is about 0.4 of its atom's shortest bond, so a change in that bond at the face changes the value by that alone.", "The cut breaks 21.1 Co–Nb (2.67 Å), 21.1 Co–Sn (2.67 Å), 10.5 Co–Co (3.08 Å) and 10.5 Nb–Sn (3.08 Å) bonds per nm², for the two new faces together.", "The slab's two sides differ, so its energy and stress are their means, and any pair of numbers is in the order of the terminations.", "The slab is bare and stoichiometric. A learned potential (PET-OMat) chose its cut and starting positions, from which r²SCAN relaxed it, with its middle held. A reconstruction may have been missed, and no other thickness was tried.", "The values leave out spin–orbit coupling.", "The remaining notes are on the crystal's structure and ground state.", "r²SCAN puts the magnetic metals Cr, Fe and Co too low in energy beside many of their compounds, so one that has been made can seem unstable, most of all where that element is among its competing phases.", "r²SCAN can give a metal moments that are too large, or that the real one lacks, and can choose the wrong order."], "caution": "Some of these results are doubtful; see the notes after them.", "structure": {"cell": {"a": 6.161}, "sites": [["Co", "8c", 0.25, 0.25, 0.25], ["Nb", "4a", 0, 0, 0], ["Sn", "4b", 0.5, 0.5, 0.5]], "relaxed_in": "r²SCAN", "starting_structure": "a measured one from the Crystallography Open Database", "slab": {"atoms": 16, "thickness_A": 12.3, "surface_cell": {"a": 4.36, "b": 4.36, "gamma": 90.0}}}, "values": {"mean_surface_energy_J_per_m2": 2.16, "work_function_eV": [3.86, 4.35], "mean_tensile_surface_stress_averaged_over_directions_N_per_m": 3.0, "outer_atoms_move_out_from_slab_middle_A": [{"Nb": -0.12, "Sn": 0.17}, {"Co": -0.18}], "moment_within_spheres_of_topmost_atoms_μB": [{"Co": 1.42}, {"Co": 1.29}], "their_moment_within_spheres_in_the_crystal_μB": [{"Co": 1.45}, {"Co": 1.45}]}, "ground_state": {"method": "r²SCAN", "program": "dft", "energy_above_hull_meV_per_atom": 95, "magnetic_order": "ferromagnetic"}, "notes_on_the_results": {"notes": ["Those differ slightly, which adds to the error of any difference between the runs, and can by itself fail a check.", "Another cut of this face gives 2.14 J/m²."]}, "run_times": {"this_property": ["The learned potential PET-OMat, first guess at the structure, which DFT may not use (4 atoms): 10 s on 4 vCPUs (Intel Xeon).", "The learned potential PET-OMat, screening and relaxations of candidate slabs, 3 runs (at most 96 atoms): from 24 s (1 face) to 1.9 min (8 faces) on 16 vCPUs (AMD EPYC), summing to 2.8 min.", "r²SCAN relaxation in a fixed cell, 4 runs (spin-polarised, cell with vacuum): from 31 s (16 atoms, 81 k-points, 5 steps) to 2.1 min (32 atoms, 36 k-points, 6 steps) on 16 vCPUs (AMD EPYC), summing to 5.0 min.", "r²SCAN single point, 8 runs (spin-polarised): from 19 s (12 atoms, 169 k-points, cell with vacuum) to 1.8 min (32 atoms, 81 k-points, cell with vacuum) on 16 vCPUs (AMD EPYC), summing to 8.6 min.", "r²SCAN single point, 2 runs (4 atoms, spin-polarised): 54 s (3,211 k-points) and 60 s (3,718 k-points) on 4 vCPUs (AMD EPYC).", "r²SCAN single point (4 atoms, 3,510 k-points, spin-polarised): 67 s on 4 vCPUs (AMD EPYC 9R45).", "r²SCAN relaxation in a fixed cell, 2 runs (spin-polarised, cell with vacuum): 3.9 min (12 atoms, 81 k-points, 4 steps) and 17 min (24 atoms, 45 k-points, 6 steps) on 16 vCPUs (AMD EPYC).", "Together these used 10 vCPU-hours.", "These runs were for 6 cuts of its faces together."]}}